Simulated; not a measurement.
{"formula": "Y2BiSb", "space_group": "R-3m", "property": "phonon-limited electrical resistivity", "method": {"name": "Harmonic phonons and their coupling to the electrons by linear response in PBEsol, with spin–orbit coupling, and then the Boltzmann equation, whose result our own script scales to the converged plasma energy", "program": "dft", "known_error": "In our tests on 16 heavy metals it gave 0.6 to 1.3 times the measured resistivities, and typically 0.85 times."}, "notes": ["Bi and Sb are ordered here on sites with like surroundings, over which a real sample may mix them at random. The resistivity is the ordered model's. Scattering by disorder is left out, and can far outweigh the phonons', so the disordered alloy's may be many times higher.", "The mesh of phonons stands for a supercell 12 Å wide. The electrons' smearing of 0.4 eV, with which the phonons were calculated, can hide a weak charge-density wave. For the sums over the Fermi surface, the phonons and their coupling were interpolated onto a much denser mesh.", "The resistivity that is given without an axis is the inverse of the conductivity's mean over directions, the mean free path is a mean too, and the plasma energy a root mean square.", "In our tests on 19 superconductors, which were without spin–orbit coupling, λ in PBEsol missed the value inferred from experiment by a factor of 1.4 on average.", "It's in PBEsol since we don't run r²SCAN's linear response with spin–orbit coupling."], "caution": "Some of these results are doubtful; see the notes after them.", "structure": {"cell": {"a": 4.409, "c": 21.614}, "sites": [["Y", "6c", 0, 0, 0.2483], ["Bi", "3a", 0, 0, 0], ["Sb", "3b", 0, 0, 0.5]], "relaxed_in": "r²SCAN+rVV10", "starting_structure": "a calculated one from the Alexandria database"}, "values": {"resistivity_300K_microohm_cm": 22, "resistivity_by_axis_300K_microohm_cm": {"a": 22, "c": 22}, "resistivity_rise_300K_percent_per_K": 0.35, "resistivity_77K_microohm_cm": 3.8, "resistivity_of_8nm_wire_along_best_of_three_axes_300K_microohm_cm": 80, "current_weighted_mean_free_path_300K_nm": 22, "drude_lifetime_300K_fs": 31, "electronic_thermal_conductivity_by_wiedemann_franz_300K_W_per_m_K": 33, "plasma_energy_eV": 2.7, "plasma_energy_by_axis_eV": {"a": 2.7, "c": 2.7}, "root_mean_square_fermi_speed_1e6_m_per_s": 0.69, "states_of_both_spins_at_fermi_level_per_eV_per_atom": 0.17, "electron_phonon_coupling_lambda": 0.13, "transport_electron_phonon_coupling": 0.14, "phonon_energy_below_which_half_of_the_transport_coupling_lies_meV": 19, "phonon_energy_below_which_half_of_the_resistivity_at_77K_lies_meV": 13}, "ground_state": {"method": "r²SCAN+rVV10", "program": "dft", "energy_above_hull_meV_per_atom": 1, "magnetic_order": "none"}, "notes_on_the_results": {"notes": ["The values aren't for the structure given, but for the one to which it relaxes again in PBEsol without dispersion forces or spin–orbit coupling, where its volume is 2.9% smaller.", "In μΩ cm, the resistivity is 1207 times the transport coupling, λ_tr, over the square of the plasma energy in eV, times 0.97 for how fully 300 K excites the phonons, and times 1.00 for the rest: the current favours the states that scatter least, and the bands change within kT of the Fermi level. The rise with temperature and the value at 77 K are by Ziman's formula, which at 77 K lay 10 to 80% above the full Boltzmann equation in our tests.", "The wire is a square one along a, the best of three directions at right angles, whose walls scatter every electron diffusely. Wires in other directions may differ: in our two tests on cubic metals, they gave up to 7% more in NiAl, and about twice as much in ReO₃.", "The mean free path isn't scaled to the converged plasma energy, and its convergence with the mesh for the Fermi surface wasn't checked. With an eighth of the points on the mesh for the Fermi surface, the resistivity comes out within 1%, and the wire's differs by under 1%. The full mesh's density of states is within 3% of the converged one. The phonons' own mesh wasn't refined. At q = (0, 0, 1.5) and q = (0.5, 0, 0.5) in the reciprocal axes of the cell that is given, where a distortion would double the primitive cell, the phonons are merely interpolated, so an instability there could be missed."]}, "run_times": {"this_property": ["PBEsol single point (4 atoms, 108 k-points): 2 s on 4 vCPUs (AMD EPYC).", "PBEsol relaxation (4 atoms, 338 k-points, 5 steps): 5 s on 4 vCPUs (AMD EPYC).", "PBEsol relaxation (4 atoms, 2,048 k-points, 4 steps): 6 s on 16 vCPUs (AMD EPYC).", "PBEsol+SOC DFPT electron–phonon coupling with its ground state, Boltzmann resistivity and Eliashberg equations (4 atoms, 432 k-points, 16-point q-mesh, 8,192-point fine k- and q-mesh): 9.4 min on 60 vCPUs (Intel Xeon).", "Together these used 9.5 vCPU-hours."]}}